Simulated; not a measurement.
{"formula": "BeGeN2", "space_group": "Pna2_1", "property": "point defect", "of": {"defect": "O on N's site", "site": ["N", "4a", 0.0739, 0.1171, 0.366]}, "method": {"name": "r²SCAN supercell at one k-point, searched from several starting structures in PBEsol, corrected for its size, and set against HSE06's band edges", "program": "VASP 6.6.1, with our DFT code for the band edges and the permittivity, and pydefect 0.10.1 for the correction", "known_error": "Twenty donors' levels were 0.15 eV from measured ones on average, but the seven deeper than 0.1 eV were 0.4 off and the worst 1.4; formation energies were 0.5 eV off for Schottky and Frenkel pairs, nearly all in halides, and a like calculation of neutral oxygen vacancies was 0.8 eV off."}, "notes": ["The remaining notes are on the crystal's structure and ground state.", "The gap in r²SCAN is typically 20 to 30% too narrow, by our tests."], "caution": "Some of these results are doubtful; see the notes after them.", "values": {"host_band_gap_eV": 5.03, "stable_charges": [1, -1], "transition_levels": [{"charges": "+1/-1", "above_valence_band_eV": 3.61, "below_conduction_band_eV": 1.42}], "formation_energy_with_fermi_level_at_valence_band_top_eV": {"+1": -0.52, "0": 3.39, "-1": 6.71}, "formation_energy_with_fermi_level_in_mid_gap_eV": 1.99, "growth_for_these_energies": {"chemical_potentials_from_elements_at_0_K_eV": {"O": -4.44, "N": -0.77}, "in_equilibrium_with": ["elemental Ge", "solid Be₃N₂ from the Materials Project", "solid BeO from the Materials Project"]}, "capture_of_a_carrier": {"charge_before": -1, "captures": "hole", "zero_phonon_line_eV": 3.31, "relaxation_energy_eV": 1.31, "mean_phonon_energy_meV": 57, "huang_rhys_factor": 22.8, "classical_barrier_to_nonradiative_capture_eV": 0.77, "emission_peak_if_radiative_eV": 2.01, "emission_width_at_300_K_eV": 0.72}}, "structure": {"cell": {"a": 5.144, "b": 5.906, "c": 4.838}, "sites": [["Be", "4a", 0.0803, 0.1251, 0], ["Ge", "4a", 0.09, 0.6246, -0.0002], ["N", "4a", 0.0739, 0.1171, 0.366], ["N", "4a", 0.0892, 0.6326, 0.3856]], "relaxed_in": "r²SCAN", "starting_structure": "a calculated one from the Materials Project"}, "ground_state": {"method": "r²SCAN", "program": "our DFT code", "energy_above_hull_meV_per_atom": 0, "magnetic_order": "none"}, "notes_on_the_results": {"notes": ["Charges from +1 to −1 were calculated, in a supercell of 128 atoms whose images lie 11.3 Å apart. There, at one mean-value k-point, away from Γ, VASP relaxed ten defect structures with PBEsol, and then, with r²SCAN, the best at each charge that the defect held. A relaxation stops, often at its first step in the second functional, once it is predicted to gain under 4 meV more in the first or 8 meV in the second, and that gain is counted. One that runs out of steps may have up to 50 meV left. The size correction (after Kumagai and Oba) uses a static permittivity of 8.6 to 9.8 by axis. Of two sites it is on the one that is lowest at a charge of +1, by 0.05 eV in PBEsol. Its other charges were started only there, and on another site its levels may differ.", "Aligned by the mean electrostatic potential, HSE06's valence-band top lies 0.60 eV below r²SCAN's, and its conduction-band bottom 0.24 eV above r²SCAN's, whose gap is 4.18 eV with the supercell's settings. Unless it is said below, a deep level stays put while those edges move, so its depth changes by that edge's shift.", "The level (+1/−1) takes more than one electron at once (negative U), and there the charge 0 lies 0.30 eV higher.", "At a charge of +1, it has 2 Be at 1.84 Å and 2 Ge at 1.91 to 1.95 Å, where N had 2 Be at 1.77 Å and 2 Ge at 1.85 Å. At a charge of −1, it has 2 Be at 1.59 to 1.63 Å and 1 Ge at 1.88 Å, where N had 2 Be at 1.77 Å and 2 Ge at 1.85 Å (of which 1 Ge is now 2.56 Å away), and lies 0.7 Å off the site.", "By these energies the crystal can't form from N₂ at 1000 K and 1 bar (−1.03 eV for N), so the growth that needs the least of that gas is taken, whether or not it is the best.", "At a charge of −1 the defect can capture a hole from the valence-band top, which frees 3.31 eV. The atoms then move, by 2.9 amu^½ Å in mass-weighted distance, and give 1.31 eV to phonons, so the emission peaks at 2.01 eV. Of that relaxation, 0.17 eV is the correction for the cell's size, mostly for the ions' polarisation beyond it. The motion and its forces are only those within the cell. By the forces that set off that motion, the phonons' mean energy is 57 meV, and so the Huang–Rhys factor is 23. That makes the band 0.64 eV wide at half its height in the cold, and 0.72 eV at 300 K. The two states' parabolas cross 0.77 eV up, which is the classical barrier to capture without light. Any error in HSE06's gap passes into these energies. This capture is at the level (0/−1), 3.31 eV above the valence-band top and 1.72 eV below the conduction-band bottom. That isn't among the levels above, since the state at a charge of 0 misses being stable by 0.30 eV where it comes nearest. In that state, with one unpaired electron and 57% of the atoms' spin on one Ge and one O, it has 2 Be at 1.68 Å and 2 Ge at 1.87 to 2.28 Å, where N had 2 Be at 1.77 Å and 2 Ge at 1.85 Å, and lies 0.4 Å off the site. Stiff modes rule the phonons' mean energy, so the Huang–Rhys factor is a lower bound. In our tests in GaN, this method's emission peaks were 0.15 to 0.9 eV too low.", "With the Fermi level less than 0.52 eV above the valence-band top its energy is below zero, so it would form until it had pushed the Fermi level back.", "Only the nearest neighbours are listed, so longer bonds may be left out. HSE06 often makes so wide a gap too narrow, by a few tenths of an eV or, in the widest, by over 2 eV, so levels may lie further from one edge or both than is given, and one just inside the true gap may be missed. The edges' error also passes into the formation energies of charged states, and of those with a shallow or localised carrier."]}, "run_times": {"this_property": ["Our DFT code, r²SCAN single point (16 atoms, 72 k-points): 6 s on 4 vCPUs (AMD EPYC).", "Our DFT code, HSE06 single point (16 atoms, 36 k-points): 20 s on 16 vCPUs (AMD EPYC).", "Our DFT code, r²SCAN single point with band energies (16 atoms, 128 k-points, bands at 4 k-points): 9 s on 4 vCPUs (AMD EPYC).", "Our DFT code, r²SCAN DFPT Γ-point phonons, permittivity and Born charges with their ground state (16 atoms, 72 k-points, further k-points of its own for the field's response): 29 s on 16 vCPUs (AMD EPYC).", "pydefect, finite-size charge corrections, 10 runs: 3 s each on 4 vCPUs (AMD EPYC), summing to 30 s.", "Its runs, timed or not, include those on the perfect crystal, and any on an element, but not those behind its hull of competing phases."]}}